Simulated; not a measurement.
{"formula": "TaWMoMn", "space_group": "F-43m", "property": "plasma frequency and Fermi velocity", "method": {"name": "r²SCAN", "program": "The DFT code and BoltzTraP2 26.3.1", "known_error": "In our tests on 28 metals, its plasma frequencies missed the measured ones by 13% in the median and were mostly too high, most of all in the magnets Fe and FeSn, at 1.7 and 2.6 times the measured."}, "notes": ["BoltzTraP2 interpolated the bands from 5216 irreducible k-points. The sums over the Fermi surface are at 300 K, without spin–orbit coupling. The plasma frequency is Drude's, unscreened. All electrons are taken to have one mean free path λ, which isn't calculated. Correlations that make electrons heavier are left out."], "values": {"plasma_frequency_eV": 3.28, "rms_fermi_velocity_1e5_m_per_s": 4.22, "resistivity_times_mean_free_path_1e-16_ohm_m2": 21.4}, "structure": {"cell": {"a": 6.206}, "sites": [["Ta", "4a", 0, 0, 0], ["W", "4b", 0.5, 0.5, 0.5], ["Mo", "4c", 0.25, 0.25, 0.25], ["Mn", "4d", 0.75, 0.75, 0.75]], "relaxed_in": "r²SCAN", "starting_structure": "a calculated one from the Alexandria database"}, "ground_state": {"method": "r²SCAN", "program": "dft", "energy_above_hull_meV_per_atom": 129, "magnetic_order": "none"}, "notes_on_the_results": {"notes": ["On their own k-mesh, these sums have 0.35 states per eV and atom at the Fermi level.", "The remaining notes are on the crystal's structure and ground state.", "Spin–orbit coupling takes the ground state's density of states at the Fermi level from 0.31 to 0.16 per eV per atom."]}, "run_times": {"this_property": ["r²SCAN single point with band energies, 9 runs (4 atoms, 9×9×9 k-mesh): from 9 s (bands at 56 k-points) to 28 s (bands at 752 k-points) on 4 vCPUs (Intel Xeon), summing to 3.0 min.", "r²SCAN single point with band energies, 3 runs (4 atoms, 9×9×9 k-mesh): from 10 s (bands at 1,903 k-points) to 24 s (bands at 2,608 k-points) on 16 vCPUs, summing to 52 s.", "BoltzTraP2, band interpolation and Boltzmann transport, 5 runs (4 atoms, 4 bands): from 6 s (56 irreducible k-points) to 50 s (1,903 irreducible k-points) on 4 vCPUs (AMD EPYC), summing to 85 s.", "BoltzTraP2, band interpolation and Boltzmann transport (4 atoms, 4 bands, 5,216 irreducible k-points): 5.1 min on 32 vCPUs (AMD EPYC).", "Together these used 3.2 vCPU-hours."]}}